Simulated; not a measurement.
{"material": "CoAl on GaP(001)", "family": "semiconductors under one contact", "design": {"semiconductor": "GaP", "face": "(001)", "contact": "CoAl"}, "name": "CoAl on GaP(001)", "semiconductor": "GaP", "semiconductor_face": "(001)", "contact": "CoAl", "contact_structure": "CsCl type", "contact_space_group": "Pm-3m", "spin": "none, so any magnetic order is left out", "terminating_element": null, "segregated_element": null, "method": "Periodic cells of alternating semiconductor and contact, each with two interfaces and its own orientation of the contact, which takes the strain. The learned potential PET-MAD chose each cell's endings and arrangement. Our DFT code then relaxed all but the semiconductor's middle in r²SCAN (PAW, 480 eV). A barrier joins r²SCAN's Fermi level to the bulk's HSE06 band edges through the electrostatic potential in that middle, with spin–orbit coupling in the valence edge. It and the interface energy are means of the cell's two interfaces. The interface energy is against the bulk semiconductor and the strained contact, whose strain energy is the learned potential's, at the chemical potentials given, which are in the middle of any range that is left free, and against the pure element for any added atoms. That with no reservoir has each cell at the potentials that favour it least, of those that the two crystals allow. A relaxation has settled once its forces are under 0.12 eV/Å and the next step promises under 0.03 eV, or once they are under 0.35 eV/Å and two steps have gained under 0.03 eV.", "check_against_measurements": {"summary": "The calculated electron barriers were compared with 84 published values, for cleanly laid metals and a few silicides on 16 semiconductors, and their difference between two semiconductors under one contact was 0.42 eV off (root mean square), or 0.38 eV without two partly finished cases. Diamond, SiC, GaN and ZnO were then set aside, as their barriers had been 0.6 to 1.2 eV off in separate checks of changing the contact, and on the other eleven it was 0.30 eV off, against 0.58 eV for predicting none, with barriers that were 0.16 eV too low on average, and nearly 0.4 eV on ZnS, ZnTe and CdTe. The difference between two contacts on one III–V crystal was worse than predicting none, and so was that between two nitrides or other such compounds on Si or Ge. On Ge, counting a later comparison, six of the seven contacts that were calculated under 0.35 eV measure 0.49 to 0.60. The ordered alloys, InAs, GaSb, AlSb, AlP, BP, BAs, BeTe, CdSe, the polar faces of CdS, compound contacts on any of these but Si and Ge, hole barriers, interface energies and the effect of changing the face are unchecked.", "properties": {"electron barrier": {"bar": "missed, with an error in a change of 0.42 eV, against a bar of 0.40 and 1.50 for predicting no change, once two partly finished cases are counted", "least_change_taken_as_resolved": "0.45 eV"}}, "failed": {"a barrier's change between two contacts on one III–V crystal": "an error in a change of 0.22 eV, against a bar of 0.40 and 0.17 for predicting no change", "a barrier's change between two nitrides or other such compounds on Si or Ge": "an error in a change of 0.36 eV, against a bar of 0.40 and 0.26 for predicting no change"}}, "notes": ["every interface is clean and at 0 K; the search lets the outer 3 to 4 Å of each crystal mix, which for a reactive metal can take up most or all of the contact, as that may be only 11 Å thick", "the search is short and can miss the lowest arrangement, and the barriers have no image lowering or band bending", "the k-mesh is shifted to leave out the zone's centre, so states at a band's very edge aren't sampled; a negative barrier means that the Fermi level lies in the band, and its size is rough", "VASP supplied the band edges' small steps from the k-mesh to the true extrema, and the spin–orbit shift"], "caution": "Some of these results are doubtful; see the notes after them.", "electron_barrier_eV": 1.22, "hole_barrier_eV": 1.02, "hse06_band_gap_eV": 2.23, "interface_energy_J_per_m2": 1.24, "interface_energy_with_no_reservoir_J_per_m2": 1.67, "values_are": "means over the cells", "cells_without_a_result": 0, "barrier_standard_error_eV": 0.23, "barrier_standard_error_is": "from these cells' scatter", "chemical_potentials_against_the_elements_eV": {"Ga": -0.53, "P": -0.53, "Co": -0.54, "Al": -0.54}, "cells": [{"contact_face": "(100)", "contact_strains_percent": [-3.5, -3.5], "area_angstrom2": 59.4, "formula": "Al32Co40Ga32P36", "electron_barrier_eV": 0.99, "hole_barrier_eV": 1.25, "interface_energy_J_per_m2": 1.24, "k_mesh": [4, 4, 1], "largest_force_eV_per_angstrom": 0.032, "relaxation_settled": true, "thickest_mixed_layer_angstrom": 0.0, "contact_atoms": 72, "contact_atoms_over_3.6_angstrom_from_the_semiconductors": 48, "structure_from_the_learned_potential": {"lattice_angstrom": [[7.707, 0.0, 0.0], [0.0, 7.707, 0.0], [3.853, -3.847, 35.966]], "species": ["Co", "Co", "Co", "Co", "Co", "Co", "Co", "Co", "Al", "Al", "Al", "Al", "Al", "Al", "Al", "Al", "Co", "Co", "Co", "Co", "Co", "Co", "Co", "Co", "P", "P", "P", "P", "Ga", "Ga", "Ga", "Ga", "P", "P", "P", "P", "Ga", "Ga", "Ga", "Ga", "P", "P", "P", "P", "Ga", "Ga", "Ga", "Ga", "P", "P", "P", "P", "Ga", "Ga", "Ga", "Ga", "P", "P", "P", "P", "Ga", "Ga", "Ga", "Ga", "P", "P", "P", "P", "Ga", "Ga", "Ga", "Ga", "P", "P", "P", "P", "Ga", "Ga", "Ga", "Ga", "P", "P", "P", "P", "Ga", "Ga", "Ga", "Ga", "P", "P", "P", "P", "Co", "Co", "Co", "Co", "Co", "Co", "Co", "Co", "Al", "Al", "Al", "Al", "Al", "Al", "Al", "Al", "Co", "Co", "Co", "Co", "Co", "Co", "Co", "Co", "Al", "Al", "Al", "Al", "Al", "Al", "Al", "Al", "Co", "Co", "Co", "Co", "Co", "Co", "Co", "Co", "Al", "Al", "Al", "Al", "Al", "Al", "Al", "Al"], "cartesian_positions_angstrom": [[3.855, 3.847, -14.395], [3.855, 7.701, -14.395], [0.002, 3.847, -14.395], [0.002, 7.701, -14.395], [5.782, 5.774, -14.384], [1.928, 1.92, -14.384], [1.928, 5.774, -14.384], [5.782, 1.92, -14.384], [3.854, 5.773, -12.962], [3.854, 1.919, -12.962], [0.0, 5.773, -12.962], [0.0, 1.919, -12.962], [5.781, 7.7, -12.867], [1.927, 7.7, -12.867], [5.781, 3.846, -12.867], [1.927, 3.846, -12.867], [0.001, 7.699, -11.4], [0.001, 3.846, -11.4], [3.855, 3.846, -11.4], [3.855, 7.699, -11.4], [5.782, 1.919, -11.352], [5.782, 5.772, -11.352], [1.928, 5.772, -11.352], [1.928, 1.919, -11.352], [0.001, 1.918, -10.3], [0.001, 5.772, -10.3], [3.854, 1.918, -10.3], [3.854, 5.772, -10.3], [1.926, 1.928, -8.823], [5.78, 5.782, -8.823], [5.78, 1.928, -8.823], [1.926, 5.782, -8.823], [5.782, 3.854, -7.492], [5.781, 0.0, -7.491], [1.927, 3.854, -7.492], [1.927, 0.0, -7.491], [3.855, 3.855, -6.124], [3.855, 0.001, -6.124], [0.001, 3.855, -6.124], [0.001, 0.001, -6.124], [3.854, 5.781, -4.769], [3.854, 1.927, -4.769], [0.0, 5.781, -4.769], [0.0, 1.927, -4.769], [5.781, 1.927, -3.406], [5.781, 5.781, -3.406], [1.927, 1.927, -3.406], [1.927, 5.781, -3.406], [5.781, 3.854, -2.044], [5.781, 0.0, -2.044], [1.927, 3.854, -2.044], [1.927, 0.0, -2.044], [0.0, 0.0, -0.681], [0.0, 3.854, -0.681], [3.854, 0.0, -0.681], [3.854, 3.854, -0.681], [0.0, 1.927, 0.681], [0.0, 5.781, 0.681], [3.854, 1.927, 0.681], [3.854, 5.781, 0.681], [1.927, 5.781, 2.044], [1.927, 1.927, 2.044], [5.781, 5.781, 2.044], [5.781, 1.927, 2.044], [1.927, 0.0, 3.406], [1.927, 3.854, 3.406], [5.781, 0.0, 3.406], [5.781, 3.854, 3.406], [3.854, 3.854, 4.769], [3.854, 0.0, 4.769], [7.708, 3.854, 4.769], [7.708, 0.0, 4.769], [3.853, 5.78, 6.136], [3.853, 1.926, 6.136], [7.706, 5.78, 6.136], [7.706, 1.926, 6.136], [5.78, 5.781, 7.493], [5.78, 1.928, 7.493], [1.926, 5.781, 7.493], [1.926, 1.928, 7.493], [5.781, 7.707, 8.858], [5.781, 3.853, 8.858], [1.927, 3.853, 8.858], [1.927, 7.707, 8.858], [0.001, 7.707, 10.19], [0.001, 3.853, 10.19], [3.855, 7.707, 10.19], [3.855, 3.853, 10.19], [0.0, 1.925, 11.666], [0.0, 5.779, 11.666], [3.854, 5.779, 11.666], [3.854, 1.925, 11.666], [3.853, 7.706, 12.717], [-0.0, 3.852, 12.717], [-0.0, 7.706, 12.717], [3.853, 3.852, 12.717], [5.781, 1.925, 12.767], [1.927, 1.925, 12.767], [5.781, 5.779, 12.767], [1.927, 5.779, 12.767], [1.927, 7.706, 14.235], [5.781, 3.853, 14.235], [5.781, 7.706, 14.235], [1.927, 3.853, 14.235], [-0.0, 1.926, 14.331], [3.854, 5.78, 14.331], [3.854, 1.926, 14.331], [-0.0, 5.78, 14.331], [0.001, 3.854, 15.753], [3.854, 3.854, 15.753], [3.854, 7.707, 15.753], [0.001, 7.707, 15.753], [5.781, 1.926, 15.762], [1.927, 1.926, 15.762], [5.781, 5.78, 15.762], [1.927, 5.78, 15.762], [3.854, 1.926, 17.214], [1.927, 7.707, 17.208], [3.854, 5.78, 17.214], [1.927, 3.853, 17.208], [-0.0, 1.926, 17.214], [5.781, 7.707, 17.208], [-0.0, 5.78, 17.214], [5.781, 3.853, 17.208], [1.927, 1.926, 18.668], [0.0, 7.707, 18.667], [1.927, 5.78, 18.668], [0.0, 3.853, 18.667], [5.781, 1.926, 18.668], [3.854, 7.707, 18.667], [5.781, 5.78, 18.668], [3.854, 3.853, 18.667], [3.854, 1.926, 20.121], [1.927, 7.707, 20.127], [3.854, 5.78, 20.121], [1.927, 3.853, 20.127], [-0.0, 1.926, 20.121], [5.781, 7.707, 20.127], [-0.0, 5.78, 20.121], [5.781, 3.853, 20.127]]}, "structure_relaxed_in_r2scan": {"lattice_angstrom": [[7.707, 0.0, 0.0], [0.0, 7.707, 0.0], [3.853, -3.848, 36.035]], "species": ["Co", "Co", "Co", "Co", "Co", "Co", "Co", "Co", "Al", "Al", "Al", "Al", "Al", "Al", "Al", "Al", "Co", "Co", "Co", "Co", "Co", "Co", "Co", "Co", "P", "P", "P", "P", "Ga", "Ga", "Ga", "Ga", "P", "P", "P", "P", "Ga", "Ga", "Ga", "Ga", "P", "P", "P", "P", "Ga", "Ga", "Ga", "Ga", "P", "P", "P", "P", "Ga", "Ga", "Ga", "Ga", "P", "P", "P", "P", "Ga", "Ga", "Ga", "Ga", "P", "P", "P", "P", "Ga", "Ga", "Ga", "Ga", "P", "P", "P", "P", "Ga", "Ga", "Ga", "Ga", "P", "P", "P", "P", "Ga", "Ga", "Ga", "Ga", "P", "P", "P", "P", "Co", "Co", "Co", "Co", "Co", "Co", "Co", "Co", "Al", "Al", "Al", "Al", "Al", "Al", "Al", "Al", "Co", "Co", "Co", "Co", "Co", "Co", "Co", "Co", "Al", "Al", "Al", "Al", "Al", "Al", "Al", "Al", "Co", "Co", "Co", "Co", "Co", "Co", "Co", "Co", "Al", "Al", "Al", "Al", "Al", "Al", "Al", "Al"], "cartesian_positions_angstrom": [[3.856, 3.848, -14.413], [3.856, 7.702, -14.413], [0.003, 3.848, -14.413], [0.003, 7.702, -14.413], [5.783, 5.775, -14.407], [1.93, 1.921, -14.407], [1.93, 5.775, -14.407], [5.783, 1.921, -14.407], [3.856, 5.775, -12.969], [3.856, 1.921, -12.969], [0.003, 5.775, -12.969], [0.003, 1.921, -12.969], [5.783, 7.702, -12.875], [1.93, 7.702, -12.875], [5.783, 3.848, -12.875], [1.93, 3.848, -12.875], [0.003, 7.702, -11.392], [0.003, 3.848, -11.392], [3.856, 3.848, -11.392], [3.856, 7.702, -11.392], [5.783, 1.921, -11.362], [5.783, 5.775, -11.362], [1.93, 5.775, -11.362], [1.93, 1.921, -11.362], [0.002, 1.921, -10.289], [0.002, 5.775, -10.289], [3.856, 1.921, -10.289], [3.856, 5.775, -10.289], [1.929, 1.925, -8.833], [5.783, 5.779, -8.833], [5.783, 1.925, -8.833], [1.929, 5.779, -8.833], [5.782, 3.852, -7.497], [5.783, -0.001, -7.497], [1.928, 3.852, -7.497], [1.928, -0.001, -7.497], [3.855, 3.854, -6.135], [3.855, -0.0, -6.135], [0.002, 3.854, -6.135], [0.002, -0.0, -6.135], [3.854, 5.781, -4.769], [3.854, 1.927, -4.769], [0.0, 5.781, -4.769], [0.0, 1.927, -4.769], [5.781, 1.927, -3.406], [5.781, 5.781, -3.406], [1.927, 1.927, -3.406], [1.927, 5.781, -3.406], [5.781, 3.854, -2.044], [5.781, 0.0, -2.044], [1.927, 3.854, -2.044], [1.927, 0.0, -2.044], [0.0, 0.0, -0.681], [0.0, 3.854, -0.681], [3.854, 0.0, -0.681], [3.854, 3.854, -0.681], [0.0, 1.927, 0.681], [0.0, 5.781, 0.681], [3.854, 1.927, 0.681], [3.854, 5.781, 0.681], [1.927, 5.781, 2.044], [1.927, 1.927, 2.044], [5.781, 5.781, 2.044], [5.781, 1.927, 2.044], [1.927, 0.0, 3.406], [1.927, 3.854, 3.406], [5.781, 0.0, 3.406], [5.781, 3.854, 3.406], [3.854, 3.854, 4.769], [3.854, 0.0, 4.769], [7.708, 3.854, 4.769], [7.708, 0.0, 4.769], [3.854, 5.78, 6.129], [3.854, 1.927, 6.129], [7.708, 5.78, 6.129], [7.708, 1.927, 6.129], [5.781, 5.781, 7.493], [5.781, 1.927, 7.493], [1.927, 5.781, 7.493], [1.927, 1.927, 7.493], [5.782, 7.707, 8.856], [5.782, 3.854, 8.856], [1.928, 3.854, 8.856], [1.928, 7.708, 8.856], [0.001, 7.707, 10.191], [0.001, 3.853, 10.191], [3.855, 7.707, 10.191], [3.855, 3.853, 10.191], [0.002, 1.926, 11.646], [0.002, 5.78, 11.646], [3.855, 5.78, 11.646], [3.855, 1.926, 11.646], [3.855, 7.707, 12.718], [0.002, 3.853, 12.718], [0.002, 7.707, 12.718], [3.855, 3.853, 12.718], [5.782, 1.926, 12.748], [1.928, 1.926, 12.748], [5.782, 5.78, 12.748], [1.928, 5.78, 12.748], [1.928, 7.707, 14.229], [5.782, 3.853, 14.229], [5.782, 7.707, 14.229], [1.928, 3.853, 14.229], [0.002, 1.926, 14.322], [3.855, 5.78, 14.322], [3.855, 1.926, 14.322], [0.002, 5.78, 14.322], [0.002, 3.853, 15.759], [3.855, 3.853, 15.759], [3.855, 7.707, 15.759], [0.002, 7.707, 15.759], [5.782, 1.926, 15.765], [1.928, 1.926, 15.765], [5.782, 5.78, 15.765], [1.928, 5.78, 15.765], [3.855, 1.926, 17.23], [1.928, 7.707, 17.221], [3.855, 5.78, 17.23], [1.928, 3.853, 17.221], [0.002, 1.926, 17.23], [5.782, 7.707, 17.221], [0.002, 5.78, 17.23], [5.782, 3.853, 17.221], [1.928, 1.926, 18.691], [0.002, 7.707, 18.692], [1.928, 5.78, 18.691], [0.002, 3.853, 18.692], [5.782, 1.926, 18.691], [3.855, 7.707, 18.692], [5.782, 5.78, 18.691], [3.855, 3.853, 18.692], [3.855, 1.926, 20.155], [1.928, 7.707, 20.164], [3.855, 5.78, 20.155], [1.928, 3.853, 20.164], [0.002, 1.926, 20.155], [5.782, 7.707, 20.164], [0.002, 5.78, 20.155], [5.782, 3.853, 20.164]]}}, {"contact_face": "(110)", "contact_strains_percent": [2.3, -3.5], "area_angstrom2": 89.1, "formula": "Al56Co56Ga48P48", "electron_barrier_eV": 1.45, "hole_barrier_eV": 0.78, "interface_energy_J_per_m2": 1.24, "rough_electron_barriers_at_the_semiconductors_upper_and_lower_faces_from_the_field_in_its_middle_eV": [1.65, 1.25], "k_mesh": [4, 2, 1], "largest_force_eV_per_angstrom": 0.057, "relaxation_settled": true, "thickest_mixed_layer_angstrom": 0.0, "contact_atoms": 112, "contact_atoms_over_3.6_angstrom_from_the_semiconductors": 78, "structure_from_the_learned_potential": {"lattice_angstrom": [[7.707, 0.0, 0.0], [0.0, 11.561, 0.0], [3.854, 4.339, 36.397]], "species": ["Al", "Al", "Co", "Co", "Co", "Co", "Al", "Al", "Al", "Al", "Co", "Co", "Co", "Co", "Al", "Al", "Co", "Co", "Co", "Co", "Al", "Al", "Al", "Al", "Al", "Al", "Al", "Al", "Co", "Co", "Co", "Co", "P", "P", "P", "P", "P", "P", "Ga", "Ga", "Ga", "Ga", "Ga", "Ga", "P", "P", "P", "P", "P", "P", "Ga", "Ga", "Ga", "Ga", "Ga", "Ga", "P", "P", "P", "P", "P", "P", "Ga", "Ga", "Ga", "Ga", "Ga", "Ga", "P", "P", "P", "P", "P", "P", "Ga", "Ga", "Ga", "Ga", "Ga", "Ga", "P", "P", "P", "P", "P", "P", "Ga", "Ga", "Ga", "Ga", "Ga", "Ga", "P", "P", "P", "P", "P", "P", "Ga", "Ga", "Ga", "Ga", "Ga", "Ga", "P", "P", "P", "P", "P", "P", "Ga", "Ga", "Ga", "Ga", "Ga", "Ga", "P", "P", "P", "P", "P", "P", "Ga", "Ga", "Ga", "Ga", "Ga", "Ga", "Al", "Al", "Co", "Co", "Al", "Al", "Al", "Al", "Al", "Al", "Co", "Co", "Co", "Co", "Co", "Co", "Al", "Al", "Al", "Al", "Co", "Co", "Al", "Al", "Al", "Al", "Co", "Co", "Co", "Co", "Co", "Co", "Al", "Al", "Al", "Al", "Al", "Al", "Al", "Al", "Co", "Co", "Co", "Co", "Co", "Co", "Co", "Co", "Al", "Al", "Al", "Al", "Al", "Al", "Al", "Al", "Co", "Co", "Co", "Co", "Co", "Co", "Co", "Co", "Al", "Al", "Al", "Al", "Al", "Al", "Al", "Al", "Co", "Co", "Co", "Co", "Co", "Co", "Co", "Co"], "cartesian_positions_angstrom": [[3.854, 11.56, -14.153], [0.0, 11.56, -14.153], [5.781, 10.125, -14.137], [1.928, 10.125, -14.137], [5.782, 1.433, -14.137], [1.928, 1.433, -14.137], [0.0, 8.664, -14.059], [0.001, 2.893, -14.059], [3.854, 8.664, -14.059], [3.854, 2.893, -14.059], [1.928, 7.212, -13.977], [5.782, 7.212, -13.977], [5.782, 4.343, -13.978], [1.928, 4.343, -13.978], [3.854, 5.778, -13.944], [0.001, 5.778, -13.944], [0.002, 10.174, -12.192], [3.856, 10.174, -12.192], [3.855, 1.382, -12.191], [0.002, 1.382, -12.191], [5.783, 11.558, -12.081], [1.929, 11.558, -12.081], [5.782, 8.787, -12.065], [1.928, 8.787, -12.065], [1.928, 2.77, -12.063], [5.782, 2.77, -12.063], [1.926, 5.779, -11.972], [5.78, 5.779, -11.972], [0.002, 4.076, -11.8], [3.855, 4.076, -11.8], [0.001, 7.482, -11.798], [3.855, 7.482, -11.798], [3.852, 5.778, -10.315], [-0.001, 5.778, -10.315], [3.852, 9.198, -10.281], [-0.002, 9.198, -10.281], [-0.001, 2.36, -10.281], [3.853, 2.36, -10.281], [5.777, 9.511, -8.872], [5.779, 2.053, -8.871], [1.925, 2.053, -8.871], [1.923, 9.511, -8.871], [5.778, 5.78, -8.812], [1.924, 5.78, -8.812], [5.78, -0.0, -7.636], [1.926, -0.0, -7.636], [1.928, 7.677, -7.433], [5.782, 7.677, -7.433], [5.782, 3.882, -7.432], [1.928, 3.883, -7.431], [3.854, 0.001, -6.196], [3.856, 3.864, -6.097], [3.856, 7.699, -6.098], [0.001, 0.001, -6.196], [0.002, 3.864, -6.097], [0.002, 7.699, -6.097], [3.854, 1.927, -4.769], [3.854, 5.781, -4.769], [3.854, 9.634, -4.769], [0.0, 1.927, -4.769], [0.0, 5.781, -4.769], [0.0, 9.634, -4.769], [5.781, 9.634, -3.406], [5.781, 1.927, -3.406], [5.781, 5.781, -3.406], [1.927, 9.634, -3.406], [1.927, 1.927, -3.406], [1.927, 5.781, -3.406], [5.781, 0.0, -2.044], [5.781, 3.854, -2.044], [5.781, 7.708, -2.044], [1.927, 0.0, -2.044], [1.927, 3.854, -2.044], [1.927, 7.708, -2.044], [0.0, 7.708, -0.681], [0.0, 0.0, -0.681], [0.0, 3.854, -0.681], [3.854, 7.708, -0.681], [3.854, 0.0, -0.681], [3.854, 3.854, -0.681], [0.0, 9.634, 0.681], [0.0, 1.927, 0.681], [0.0, 5.781, 0.681], [3.854, 9.634, 0.681], [3.854, 1.927, 0.681], [3.854, 5.781, 0.681], [1.927, 5.781, 2.044], [1.927, 9.634, 2.044], [1.927, 1.927, 2.044], [5.781, 5.781, 2.044], [5.781, 9.634, 2.044], [5.781, 1.927, 2.044], [1.927, 7.708, 3.406], [1.927, 0.0, 3.406], [1.927, 3.854, 3.406], [5.781, 7.708, 3.406], [5.781, 0.0, 3.406], [5.781, 3.854, 3.406], [3.854, 3.854, 4.769], [3.854, 7.708, 4.769], [3.854, 0.0, 4.769], [7.708, 3.854, 4.769], [7.708, 7.708, 4.769], [7.708, 0.0, 4.769], [3.852, 5.78, 6.11], [3.852, 9.623, 6.137], [3.853, 1.937, 6.137], [7.707, 5.78, 6.109], [7.706, 9.623, 6.137], [7.706, 1.937, 6.138], [1.927, 5.781, 7.468], [5.78, 5.781, 7.467], [1.926, 9.586, 7.51], [5.78, 9.586, 7.51], [5.78, 1.975, 7.511], [1.926, 1.975, 7.511], [1.925, 11.561, 8.822], [5.779, 11.561, 8.822], [1.925, 7.652, 8.882], [5.778, 7.652, 8.882], [5.779, 3.909, 8.882], [1.925, 3.909, 8.882], [3.853, 11.558, 10.228], [-0.0, 11.558, 10.228], [-0.001, 7.481, 10.314], [3.852, 7.481, 10.314], [3.853, 4.086, 10.314], [-0.001, 4.086, 10.314], [5.783, 1.445, 12.286], [1.93, 1.445, 12.286], [0.002, 5.782, 12.278], [3.856, 5.782, 12.278], [1.93, 10.12, 12.287], [5.784, 10.12, 12.287], [5.783, 7.239, 12.329], [1.929, 7.239, 12.329], [5.782, 4.328, 12.328], [1.929, 4.328, 12.328], [3.856, 8.652, 12.428], [0.003, 8.652, 12.428], [3.856, 2.91, 12.426], [0.003, 2.91, 12.426], [3.856, -0.0, 12.472], [0.002, -0.0, 12.472], [3.855, 7.22, 14.348], [0.002, 7.22, 14.348], [3.855, 4.348, 14.347], [0.002, 4.348, 14.347], [5.782, 5.784, 14.368], [1.929, 5.784, 14.368], [3.855, 10.11, 14.383], [0.002, 10.11, 14.383], [3.855, 1.453, 14.381], [0.002, 1.453, 14.381], [1.929, -0.001, 14.405], [5.782, -0.001, 14.405], [5.782, 8.671, 14.402], [1.928, 8.671, 14.402], [5.782, 2.894, 14.397], [1.928, 2.894, 14.397], [1.928, 7.233, 16.357], [5.782, 7.233, 16.357], [1.928, 10.118, 16.372], [5.782, 10.118, 16.372], [1.928, 1.441, 16.366], [5.782, 1.441, 16.366], [1.928, 4.339, 16.35], [5.782, 4.339, 16.35], [0.002, 8.674, 16.382], [3.855, 8.674, 16.382], [0.001, -0.004, 16.39], [3.855, -0.004, 16.39], [0.001, 2.892, 16.371], [3.855, 2.892, 16.371], [0.002, 5.788, 16.358], [3.855, 5.788, 16.358], [0.001, 7.24, 18.354], [3.855, 7.24, 18.354], [0.001, 10.116, 18.378], [3.855, 10.116, 18.378], [0.001, 1.436, 18.358], [3.855, 1.436, 18.358], [0.001, 4.339, 18.335], [3.855, 4.339, 18.335], [5.782, 8.682, 18.375], [1.928, 8.682, 18.375], [5.782, -0.009, 18.379], [1.928, -0.009, 18.379], [5.782, 2.883, 18.344], [1.928, 2.883, 18.344], [5.782, 5.795, 18.339], [1.928, 5.795, 18.339], [5.782, 7.246, 20.352], [1.928, 7.246, 20.352], [5.782, 10.118, 20.405], [1.928, 10.118, 20.405], [5.782, 1.429, 20.353], [1.928, 1.429, 20.353], [5.782, 4.338, 20.297], [1.928, 4.338, 20.297], [3.855, 8.686, 20.376], [0.001, 8.686, 20.376], [3.855, -0.013, 20.377], [0.001, -0.013, 20.377], [3.855, 2.878, 20.309], [0.001, 2.878, 20.309], [3.855, 5.798, 20.307], [0.001, 5.798, 20.307]]}, "structure_relaxed_in_r2scan": {"lattice_angstrom": [[7.707, 0.0, 0.0], [0.0, 11.561, 0.0], [3.858, 4.341, 36.424]], "species": ["Al", "Al", "Co", "Co", "Co", "Co", "Al", "Al", "Al", "Al", "Co", "Co", "Co", "Co", "Al", "Al", "Co", "Co", "Co", "Co", "Al", "Al", "Al", "Al", "Al", "Al", "Al", "Al", "Co", "Co", "Co", "Co", "P", "P", "P", "P", "P", "P", "Ga", "Ga", "Ga", "Ga", "Ga", "Ga", "P", "P", "P", "P", "P", "P", "Ga", "Ga", "Ga", "Ga", "Ga", "Ga", "P", "P", "P", "P", "P", "P", "Ga", "Ga", "Ga", "Ga", "Ga", "Ga", "P", "P", "P", "P", "P", "P", "Ga", "Ga", "Ga", "Ga", "Ga", "Ga", "P", "P", "P", "P", "P", "P", "Ga", "Ga", "Ga", "Ga", "Ga", "Ga", "P", "P", "P", "P", "P", "P", "Ga", "Ga", "Ga", "Ga", "Ga", "Ga", "P", "P", "P", "P", "P", "P", "Ga", "Ga", "Ga", "Ga", "Ga", "Ga", "P", "P", "P", "P", "P", "P", "Ga", "Ga", "Ga", "Ga", "Ga", "Ga", "Al", "Al", "Co", "Co", "Al", "Al", "Al", "Al", "Al", "Al", "Co", "Co", "Co", "Co", "Co", "Co", "Al", "Al", "Al", "Al", "Co", "Co", "Al", "Al", "Al", "Al", "Co", "Co", "Co", "Co", "Co", "Co", "Al", "Al", "Al", "Al", "Al", "Al", "Al", "Al", "Co", "Co", "Co", "Co", "Co", "Co", "Co", "Co", "Al", "Al", "Al", "Al", "Al", "Al", "Al", "Al", "Co", "Co", "Co", "Co", "Co", "Co", "Co", "Co", "Al", "Al", "Al", "Al", "Al", "Al", "Al", "Al", "Co", "Co", "Co", "Co", "Co", "Co", "Co", "Co"], "cartesian_positions_angstrom": [[3.853, 11.559, -14.156], [-0.0, 11.559, -14.156], [5.78, 10.127, -14.152], [1.926, 10.127, -14.152], [5.78, 1.428, -14.153], [1.926, 1.428, -14.153], [-0.0, 8.668, -14.053], [-0.0, 2.888, -14.054], [3.853, 8.668, -14.053], [3.853, 2.888, -14.054], [1.926, 7.213, -13.992], [5.78, 7.213, -13.992], [5.78, 4.341, -13.993], [1.926, 4.341, -13.993], [3.853, 5.776, -13.94], [-0.0, 5.776, -13.94], [-0.0, 10.18, -12.21], [3.853, 10.18, -12.21], [3.854, 1.377, -12.21], [-0.0, 1.377, -12.21], [5.78, 11.559, -12.061], [1.927, 11.559, -12.061], [5.78, 8.801, -12.074], [1.926, 8.801, -12.074], [1.926, 2.756, -12.075], [5.78, 2.756, -12.075], [1.926, 5.776, -11.994], [5.78, 5.776, -11.994], [-0.0, 4.022, -11.79], [3.853, 4.022, -11.79], [-0.001, 7.535, -11.789], [3.853, 7.535, -11.789], [3.853, 5.778, -10.376], [-0.001, 5.778, -10.376], [3.853, 9.218, -10.292], [-0.001, 9.218, -10.292], [-0.001, 2.34, -10.292], [3.853, 2.34, -10.292], [5.78, 9.533, -8.875], [5.779, 2.027, -8.875], [1.926, 2.027, -8.875], [1.926, 9.533, -8.875], [5.779, 5.78, -8.839], [1.926, 5.78, -8.839], [5.78, -0.001, -7.604], [1.926, -0.001, -7.604], [1.927, 7.678, -7.45], [5.78, 7.678, -7.45], [5.78, 3.881, -7.45], [1.927, 3.881, -7.45], [3.853, 0.0, -6.185], [3.854, 3.864, -6.103], [3.854, 7.697, -6.103], [-0.001, 0.0, -6.185], [-0.0, 3.864, -6.103], [-0.0, 7.697, -6.103], [3.854, 1.927, -4.769], [3.854, 5.781, -4.769], [3.854, 9.634, -4.769], [0.0, 1.927, -4.769], [0.0, 5.781, -4.769], [0.0, 9.634, -4.769], [5.781, 9.634, -3.406], [5.781, 1.927, -3.406], [5.781, 5.781, -3.406], [1.927, 9.634, -3.406], [1.927, 1.927, -3.406], [1.927, 5.781, -3.406], [5.781, 0.0, -2.044], [5.781, 3.854, -2.044], [5.781, 7.708, -2.044], [1.927, 0.0, -2.044], [1.927, 3.854, -2.044], [1.927, 7.708, -2.044], [0.0, 7.708, -0.681], [0.0, 0.0, -0.681], [0.0, 3.854, -0.681], [3.854, 7.708, -0.681], [3.854, 0.0, -0.681], [3.854, 3.854, -0.681], [0.0, 9.634, 0.681], [0.0, 1.927, 0.681], [0.0, 5.781, 0.681], [3.854, 9.634, 0.681], [3.854, 1.927, 0.681], [3.854, 5.781, 0.681], [1.927, 5.781, 2.044], [1.927, 9.634, 2.044], [1.927, 1.927, 2.044], [5.781, 5.781, 2.044], [5.781, 9.634, 2.044], [5.781, 1.927, 2.044], [1.927, 7.708, 3.406], [1.927, 0.0, 3.406], [1.927, 3.854, 3.406], [5.781, 7.708, 3.406], [5.781, 0.0, 3.406], [5.781, 3.854, 3.406], [3.854, 3.854, 4.769], [3.854, 7.708, 4.769], [3.854, 0.0, 4.769], [7.708, 3.854, 4.769], [7.708, 7.708, 4.769], [7.708, 0.0, 4.769], [3.855, 5.78, 6.112], [3.855, 9.624, 6.139], [3.855, 1.937, 6.14], [7.709, 5.78, 6.112], [7.708, 9.624, 6.139], [7.708, 1.937, 6.14], [1.928, 5.78, 7.47], [5.782, 5.78, 7.47], [1.928, 9.586, 7.508], [5.782, 9.586, 7.508], [5.782, 1.973, 7.509], [1.928, 1.973, 7.509], [1.929, 11.559, 8.821], [5.783, 11.559, 8.821], [1.929, 7.654, 8.887], [5.783, 7.654, 8.887], [5.783, 3.906, 8.888], [1.929, 3.906, 8.888], [3.856, 11.561, 10.22], [0.002, 11.561, 10.22], [0.003, 7.473, 10.314], [3.856, 7.473, 10.314], [3.856, 4.093, 10.314], [0.003, 4.093, 10.314], [5.785, 1.445, 12.279], [1.931, 1.445, 12.279], [0.004, 5.782, 12.279], [3.858, 5.782, 12.279], [1.931, 10.115, 12.282], [5.785, 10.115, 12.282], [5.784, 7.236, 12.329], [1.931, 7.236, 12.329], [5.784, 4.33, 12.328], [1.931, 4.33, 12.328], [3.858, 8.646, 12.416], [0.004, 8.646, 12.416], [3.858, 2.916, 12.414], [0.004, 2.916, 12.414], [3.858, 0.001, 12.464], [0.004, 0.001, 12.464], [3.858, 7.221, 14.331], [0.004, 7.221, 14.331], [3.858, 4.345, 14.328], [0.004, 4.345, 14.328], [5.784, 5.784, 14.362], [1.931, 5.784, 14.362], [3.858, 10.107, 14.358], [0.004, 10.107, 14.358], [3.858, 1.453, 14.357], [0.004, 1.453, 14.357], [1.931, -0.001, 14.4], [5.784, -0.001, 14.4], [5.784, 8.669, 14.398], [1.931, 8.669, 14.398], [5.784, 2.894, 14.39], [1.931, 2.894, 14.39], [1.931, 7.233, 16.349], [5.785, 7.233, 16.349], [1.931, 10.117, 16.363], [5.785, 10.117, 16.363], [1.931, 1.441, 16.355], [5.785, 1.441, 16.355], [1.931, 4.336, 16.34], [5.785, 4.336, 16.34], [0.004, 8.673, 16.383], [3.858, 8.673, 16.383], [0.004, -0.005, 16.39], [3.858, -0.005, 16.39], [0.004, 2.891, 16.368], [3.858, 2.891, 16.368], [0.004, 5.788, 16.356], [3.858, 5.788, 16.356], [0.004, 7.24, 18.356], [3.858, 7.24, 18.356], [0.004, 10.116, 18.384], [3.858, 10.116, 18.384], [0.004, 1.436, 18.36], [3.858, 1.436, 18.36], [0.004, 4.337, 18.334], [3.858, 4.337, 18.334], [5.785, 8.681, 18.379], [1.931, 8.681, 18.379], [5.785, -0.009, 18.384], [1.931, -0.009, 18.384], [5.785, 2.883, 18.346], [1.931, 2.883, 18.346], [5.785, 5.793, 18.341], [1.931, 5.793, 18.341], [5.785, 7.243, 20.364], [1.931, 7.243, 20.364], [5.785, 10.117, 20.418], [1.931, 10.117, 20.418], [5.785, 1.433, 20.365], [1.931, 1.433, 20.365], [5.785, 4.338, 20.308], [1.931, 4.338, 20.308], [3.858, 8.683, 20.394], [0.004, 8.683, 20.394], [3.858, -0.01, 20.397], [0.004, -0.01, 20.397], [3.858, 2.878, 20.316], [0.004, 2.878, 20.316], [3.858, 5.797, 20.313], [0.004, 5.797, 20.313]]}}], "notes_on_the_results": {"notes": ["in cell 1 the two interfaces together are rich in the semiconductor's anions, as the search could choose among a face's endings and add atoms; a real contact with fewer to draw on could have another barrier", "the search could add or remove atoms at the chemical potentials given, as if from a reservoir, and the interface energy includes what that gained; had the two crystals been their only source, with pure elements left over, the same cells would give 1.67 J/m², or less if those elements reacted in turn"]}, "run_times": ["structure search with the learned potential PET-MAD, 5 runs (106 to 208 atoms): 346 to 727 s each on 16 vCPUs (AMD EPYC, Intel Xeon).", "r²SCAN relaxation in our DFT code, 2 runs (140 to 208 atoms): 120 to 176 s each on 16 vCPUs (AMD EPYC, Intel Xeon).", "r²SCAN single point in our DFT code (140 atoms): 546 s on 16 vCPUs (AMD EPYC).", "r²SCAN single point in our DFT code (208 atoms): 255 s on 16 vCPUs (Intel Xeon)."]}